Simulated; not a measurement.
{"formula": "CuAl5Po8", "space_group": "C2", "property": "orbital make-up of the electronic states", "method": {"name": "r²SCAN+rVV10, with Löwdin's projections of the states", "program": "our DFT code", "known_error": "In our tests on 61 crystals, our DFT code and VASP agreed within 0.05 eV on a centre and 1 point on a share nine times in ten, but another choice of orbitals often changes a share by 10 to 60% of itself, and typically moves a centre by 0.1 eV, or by 0.3 for an early metal's d and 0.7 for a metal's p."}, "notes": ["Our DFT code projects the states on free atoms' orbitals, made orthogonal by Löwdin's method, and our own script averages over energy, so counts and shares are approximate.", "A shell's centre is the mean energy of the middle 80% of its filled states, over all its element's atoms, and its marks are the means around their 10% and 90% points. Its count includes its share of the bonds, so a formally empty shell has one too.", "Energies are from the valence-band top, and states are counted down to −12 eV, or −17 for Al 3p and Po 6p. A shell may have gaps between its marks, so its centre is a mean and needn't be a level. Weight in a distant band can pull a mark far out, and the centre too.", "The shares of the highest filled and the lowest empty state are means over any states that are degenerate with them. Those within 0.3 eV can differ, since a flatter band nearby can outweigh that state.", "These states are calculated without spin–orbit coupling, which would split Po 6p, and could mix or swap the make-up of the band edges.", "The remaining notes are on the crystal's structure and ground state.", "Nearly all the compounds of Po from which the hull is built are copies of like elements' compounds, so a missing competing phase is likelier than usual.", "Without spin–orbit coupling, the gap in r²SCAN+rVV10 of a compound of Pb, Bi or Po can be far wider than the real one, as it is in PbTe and Bi₂Te₃.", "With spin–orbit coupling a gap in r²SCAN+rVV10 is usually too narrow, so it needn't be nearer the real one than the gap without."], "caution": "Some of these results are doubtful; see the notes after them.", "values": {"filled_shells": {"Cu 3d": {"electrons_per_atom": 9.8, "centre_eV": -1.82, "lower_mark_eV": -2.8, "upper_mark_eV": -0.7}, "Al 3p": {"electrons_per_atom": 1.8, "centre_eV": -4.57, "lower_mark_eV": -13.3, "upper_mark_eV": -1.5}, "Po 6p": {"electrons_per_atom": 4.3, "centre_eV": -2.84, "lower_mark_eV": -5.5, "upper_mark_eV": -0.9}}, "shares_within_0.3_eV_of_the_valence_band_top_percent": {"Po 6p": 70, "Cu 3d": 20, "Al 3p": 4, "the rest": 5}, "shares_within_0.3_eV_of_the_conduction_band_bottom_percent": {"Po 6p": 32, "Al 3p": 12, "Cu 3d": 1, "the rest": 55}, "shares_of_the_highest_filled_state_percent": {"Po 6p": 74, "Cu 3d": 18, "Al 3p": 2, "the rest": 6}, "shares_of_the_lowest_empty_state_percent": {"Po 6p": 31, "Al 3p": 6, "Cu 3d": 1, "the rest": 63}}, "structure": {"cell": {"a": 8.699, "b": 12.19, "c": 8.699, "beta": 90.08}, "sites": [["Cu", "2a", 0, 0, 0], ["Al", "2a", 0, 0.5131, 0], ["Al", "2b", 0, 0.5024, 0.5], ["Al", "2b", 0, 0.9901, 0.5], ["Al", "4c", 0.2368, 0.7515, 0.2473], ["Po", "4c", 0.0149, 0.3665, 0.2473], ["Po", "4c", 0.0256, 0.8686, 0.7573], ["Po", "4c", 0.2409, 0.1342, 0.0164], ["Po", "4c", 0.2461, 0.1359, 0.4776]], "relaxed_in": "r²SCAN+rVV10", "starting_structure": "a guess, made by putting other elements into another crystal's structure, with its cell estimated from like compounds, by learned potentials and a fit to DFT's volumes"}, "ground_state": {"method": "r²SCAN+rVV10", "program": "our DFT code", "energy_above_hull_meV_per_atom": 24, "magnetic_order": "none"}, "notes_on_the_results": {"notes": ["At the conduction-band bottom the band is so light that few k-points lie near it, so the shares within 0.3 eV of it may be off by 10 points.", "The rest of the states lies in shells that aren't named, such as most elements' outer s, or in no orbital, as between the atoms. At the conduction-band bottom it is so large that the named shells are a poor description. Most metals' empty p shells aren't projected on, so their neighbours' counts and shares take in part of that weight."]}, "run_times": {"this_property": ["Our DFT code, r²SCAN+rVV10 single point with density of states (14 atoms, 4×4×4 k-mesh, 448-point k-mesh for the density of states): 2.6 min on 16 vCPUs (Intel Xeon)."]}}